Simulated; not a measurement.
{"material": "amorphous Mg₀.₅Si₀.₅O₁.₂₉N₀.₁₄ on 4H-SiC", "family": "amorphous insulators on GaN and silicon carbide", "design": {"channel": "4H-SiC", "host": "Si", "guest": "Mg", "share": 0.5, "nitrogen": 0.1}, "what": "one cell of amorphous Mg₀.₅Si₀.₅O₁.₂₉N₀.₁₄", "formula": "Mg26N8O66Si26", "method": "Quenched from the melt with the learned potential PET-MAD, which also gave the vibrations, and relaxed with its cell in r²SCAN (our DFT code). The gap with vibrations is from one snapshot, so its difference from the gap at rest is noisy. A gap is at Γ. It passes over one filled level for every 20 anions, and up to as many empty ones that are spread over fewer than ten atoms. The optical permittivity is from r²SCAN in VASP.", "check_against_measurements": {"summary": "Barriers for holes were compared with 18 photoemission values from three groups, mostly of simple oxides on GaN. A change of insulator within one group's values was 0.63 eV off, against 1.03 eV for predicting no change, but among the metal oxides alone it was hardly better than predicting no change. Barriers for electrons failed the same check (1.6 eV off, no better than no change), and oxynitrides, the interface's own dipole and the other properties are unchecked.", "properties": {"barrier for holes": {"bar": "missed, with an error in a change of 0.63 eV, where 0.5 was allowed and predicting no change gives 1.03", "least_change_taken_as_resolved": "0.65 eV"}}, "failed": {"barrier for electrons": "an error in a change of 1.63 eV, against a bar of 0.50 and 1.60 for predicting no change"}}, "known_limit": "Against 12 measured cases on GaN and SiC, ten of this method's conduction edges were within about 0.8 eV, as often high as low. MgO's was about 3 eV too low, and that of an oxide of Al and Ti 1.5 eV too high. So a change in the barrier for electrons between insulators was no better than predicting none.", "caveats": ["By our own rule, a cell is partly crystallised if its cations' strongest Bragg peak is over half a perfect crystal's. Glassy ones have 0.15 to 0.4 of it, and some lie between.", "The hybrid's gaps of these glasses can miss those of real films by about 2 eV either way. Silica's is 9.9 eV against a measured 8.9 (Afanas'ev and Stesmans, 2000), and MgO's barriers on GaN are 2.3 eV for holes and 0.1 for electrons, against a measured 1.2 and 2.8 (Supardan and colleagues, 2019)."], "quench_ps": 14.1, "partly_crystallised": false, "density_g_cm3": 2.583, "optical_permittivity_zz": 2.535, "gap_ev": {"r2scan": 3.903, "hse06": 4.878, "dielectric_dependent_pbe0": 6.986, "dielectric_dependent_pbe0_with_vibrations": 6.733}, "cations": {"Mg": {"anions_around": 4.462, "median_bond_angstrom": 2.006}, "Si": {"anions_around": 4.0, "median_bond_angstrom": 1.641}}, "largest_force_left_ev_angstrom": 0.051, "structure_from_learned_potential": {"lattice_angstrom": [[11.826, 0.0, 0.0], [0.0, 11.826, 0.0], [0.0, 0.0, 11.826]], "sites_fractional": [["Si", 0.7489, 0.2827, 0.3912], ["O", 0.0031, 0.3556, 0.9619], ["N", 0.6402, 0.255, 0.8965], ["O", 0.3457, 0.4006, 0.7606], ["O", 0.0575, 0.1005, 0.5833], ["O", 0.6069, 0.4798, 0.969], ["O", 0.0556, 0.2296, 0.7759], ["Si", 0.2699, 0.4971, 0.8269], ["O", 0.5517, 0.8579, 0.1748], ["Si", 0.0987, 0.321, 0.8639], ["O", 0.3219, 0.5089, 0.5663], ["N", 0.8109, 0.1062, 0.829], ["O", 0.5043, 0.9407, 0.4069], ["O", 0.76, 0.0097, 0.5903], ["Mg", 0.8332, 0.4699, 0.676], ["O", 0.1225, 0.5903, 0.6161], ["Si", 0.1384, 0.7931, 0.0833], ["Mg", 0.6142, 0.3943, 0.5951], ["Si", 0.0474, 0.5072, 0.7], ["Si", 0.7163, 0.9913, 0.8676], ["O", 0.4019, 0.2108, 0.9975], ["Si", 0.3871, 0.369, 0.276], ["Si", 0.2563, 0.6197, 0.6192], ["Mg", 0.9526, 0.0928, 0.4517], ["Si", 0.2337, 0.9221, 0.8613], ["Si", 0.7003, 0.6453, 0.4996], ["Mg", 0.5492, 0.1367, 0.9905], ["O", 0.3133, 0.5375, 0.9455], ["O", 0.7946, 0.3898, 0.0274], ["Mg", 0.4517, 0.9928, 0.7769], ["Mg", 0.1086, 0.5883, 0.2584], ["Mg", 0.2072, 0.0445, 0.5432], ["O", 0.2183, 0.597, 0.3775], ["O", 0.3917, 0.1563, 0.7842], ["Si", 0.9044, 0.7047, 0.1258], ["Si", 0.91, 0.3128, 0.0558], ["Mg", 0.1891, 0.1922, 0.3098], ["O", 0.9819, 0.9309, 0.3495], ["O", 0.5938, 0.6313, 0.4034], ["O", 0.7177, 0.8734, 0.7941], ["Si", 0.7139, 0.1346, 0.5657], ["O", 0.9544, 0.6451, 0.2433], ["Mg", 0.3339, 0.5874, 0.1001], ["N", 0.6717, 0.2271, 0.6705], ["Si", 0.5698, 0.5553, 0.2903], ["O", 0.7322, 0.5819, 0.8279], ["Mg", 0.4964, 0.988, 0.2519], ["N", 0.1346, 0.4506, 0.8037], ["O", 0.9601, 0.3471, 0.1763], ["O", 0.1901, 0.6785, 0.1397], ["Si", 0.3308, 0.3795, 0.6235], ["Mg", 0.1371, 0.0619, 0.0554], ["O", 0.6389, 0.3448, 0.4424], ["Mg", 0.1905, 0.4449, 0.445], ["Mg", 0.8908, 0.7906, 0.3391], ["O", 0.639, 0.7322, 0.0307], ["O", 0.2177, 0.2732, 0.9195], ["O", 0.6444, 0.7546, 0.5571], ["O", 0.1887, 0.829, 0.9618], ["Si", 0.2675, 0.7212, 0.4032], ["O", 0.8221, 0.3537, 0.7956], ["O", 0.0313, 0.2296, 0.3659], ["Mg", 0.0366, 0.0623, 0.7627], ["Mg", 0.3816, 0.711, 0.8747], ["O", 0.5951, 0.3144, 0.1075], ["O", 0.7055, 0.2277, 0.2719], ["O", 0.3838, 0.751, 0.3469], ["O", 0.5809, 0.0192, 0.8783], ["Mg", 0.2814, 0.2905, 0.0796], ["Mg", 0.6758, 0.7359, 0.8657], ["Si", 0.6025, 0.5344, 0.8347], ["O", 0.9885, 0.4156, 0.6156], ["O", 0.4061, 0.7332, 0.0383], ["O", 0.5702, 0.438, 0.7482], ["O", 0.5306, 0.6503, 0.8332], ["Si", 0.6598, 0.3515, 0.9943], ["O", 0.584, 0.1192, 0.4983], ["O", 0.1629, 0.8075, 0.3726], ["Mg", 0.8415, 0.5419, 0.322], ["O", 0.2876, 0.7286, 0.5449], ["Si", 0.5835, 0.2212, 0.2089], ["O", 0.9431, 0.5659, 0.7628], ["O", 0.2804, 0.3365, 0.3574], ["Si", 0.317, 0.163, 0.9002], ["O", 0.1396, 0.9076, 0.1731], ["O", 0.5139, 0.9488, 0.6302], ["O", 0.2139, 0.326, 0.5802], ["Si", 0.4857, 0.0207, 0.5174], ["O", 0.8729, 0.1838, 0.0504], ["Si", 0.1161, 0.9239, 0.3151], ["O", 0.472, 0.4685, 0.3263], ["O", 0.6939, 0.5244, 0.2407], ["Mg", 0.4905, 0.2476, 0.4493], ["N", 0.8108, 0.1886, 0.4744], ["O", 0.8513, 0.6119, 0.0418], ["Mg", 0.5146, 0.2734, 0.7615], ["O", 0.5734, 0.0947, 0.1531], ["O", 0.179, 0.1872, 0.1504], ["N", 0.7808, 0.9748, 0.9957], ["O", 0.8142, 0.6714, 0.4271], ["O", 0.0089, 0.0485, 0.9441], ["O", 0.1523, 0.9446, 0.7538], ["O", 0.18, 0.032, 0.3685], ["O", 0.0043, 0.772, 0.0632], ["Mg", 0.6708, 0.8901, 0.6396], ["Mg", 0.5116, 0.7797, 0.4424], ["O", 0.3353, 0.425, 0.1603], ["Si", 0.9798, 0.3428, 0.3127], ["Mg", 0.0605, 0.2645, 0.6138], ["O", 0.7178, 0.5313, 0.572], ["Mg", 0.6938, 0.5776, 0.0814], ["O", 0.8158, 0.7898, 0.189], ["N", 0.463, 0.2464, 0.2797], ["O", 0.0546, 0.4526, 0.3418], ["Si", 0.7458, 0.2372, 0.7941], ["O", 0.2894, 0.6201, 0.7532], ["O", 0.8508, 0.3782, 0.3588], ["Si", 0.8765, 0.0759, 0.9612], ["N", 0.2572, 0.0418, 0.9352], ["Si", 0.5211, 0.7454, 0.1051], ["Mg", 0.7076, 0.8812, 0.1087], ["O", 0.3536, 0.8653, 0.8194], ["O", 0.4501, 0.3252, 0.5884], ["Mg", 0.8674, 0.5067, 0.9002], ["O", 0.5161, 0.6268, 0.1826], ["O", 0.3658, 0.0837, 0.5197]]}, "structure_after_r2scan": {"lattice_angstrom": [[11.736, 0.151, 0.079], [0.151, 11.476, 0.148], [0.079, 0.148, 12.081]], "sites_fractional": [["Si", 0.7547, 0.2799, 0.3914], ["O", 0.008, 0.355, 0.9644], ["N", 0.6484, 0.2543, 0.8975], ["O", 0.3471, 0.4004, 0.7559], ["O", 0.0537, 0.1019, 0.5898], ["O", 0.6056, 0.4827, 0.9676], ["O", 0.0638, 0.2306, 0.7801], ["Si", 0.2716, 0.5013, 0.821], ["O", 0.5247, 0.8696, 0.1808], ["Si", 0.1035, 0.3236, 0.8651], ["O", 0.3239, 0.5173, 0.5663], ["N", 0.8249, 0.103, 0.8271], ["O", 0.4992, 0.9533, 0.4113], ["O", 0.7581, 0.0051, 0.6076], ["Mg", 0.8284, 0.4857, 0.6892], ["O", 0.1178, 0.6041, 0.6202], ["Si", 0.1272, 0.79, 0.0719], ["Mg", 0.62, 0.3951, 0.5957], ["Si", 0.0456, 0.517, 0.7035], ["Si", 0.7259, 0.9864, 0.8621], ["O", 0.4089, 0.201, 0.999], ["Si", 0.3922, 0.353, 0.2689], ["Si", 0.2525, 0.6287, 0.6168], ["Mg", 0.961, 0.0901, 0.4542], ["Si", 0.2329, 0.9248, 0.862], ["Si", 0.6974, 0.6435, 0.4924], ["Mg", 0.5616, 0.1301, 0.9889], ["O", 0.3164, 0.5389, 0.9371], ["O", 0.7977, 0.3925, 0.0264], ["Mg", 0.4576, 0.9893, 0.776], ["Mg", 0.1055, 0.6053, 0.2655], ["Mg", 0.2055, 0.0289, 0.6039], ["O", 0.2317, 0.5857, 0.3704], ["O", 0.3965, 0.1563, 0.7882], ["Si", 0.8897, 0.717, 0.1209], ["Si", 0.9135, 0.311, 0.0567], ["Mg", 0.194, 0.1775, 0.3086], ["O", 0.9812, 0.934, 0.3436], ["O", 0.5873, 0.622, 0.4049], ["O", 0.7308, 0.8644, 0.7954], ["Si", 0.714, 0.1326, 0.5728], ["O", 0.9452, 0.6501, 0.233], ["Mg", 0.325, 0.5809, 0.0931], ["N", 0.6803, 0.2325, 0.6737], ["Si", 0.567, 0.5487, 0.2928], ["O", 0.733, 0.5824, 0.8243], ["Mg", 0.4771, 0.0107, 0.26], ["N", 0.1356, 0.4563, 0.8039], ["O", 0.9613, 0.343, 0.1749], ["O", 0.178, 0.6699, 0.1283], ["Si", 0.3341, 0.3833, 0.6215], ["Mg", 0.1371, 0.0597, 0.0581], ["O", 0.6452, 0.3494, 0.441], ["Mg", 0.197, 0.434, 0.4352], ["Mg", 0.8811, 0.7984, 0.3314], ["O", 0.6248, 0.7439, 0.0401], ["O", 0.2245, 0.2768, 0.921], ["O", 0.6412, 0.7588, 0.543], ["O", 0.1804, 0.8237, 0.9513], ["Si", 0.2662, 0.7168, 0.3958], ["O", 0.8292, 0.3566, 0.8003], ["O", 0.0369, 0.2225, 0.3623], ["Mg", 0.0177, 0.0662, 0.7693], ["Mg", 0.3786, 0.7099, 0.8808], ["O", 0.6021, 0.3103, 0.1062], ["O", 0.7167, 0.2265, 0.2727], ["O", 0.3814, 0.7585, 0.3442], ["O", 0.5883, 0.0175, 0.87], ["Mg", 0.2843, 0.2854, 0.077], ["Mg", 0.6808, 0.7376, 0.8852], ["Si", 0.6019, 0.539, 0.8337], ["O", 0.9867, 0.4245, 0.624], ["O", 0.3952, 0.7322, 0.0432], ["O", 0.5702, 0.4437, 0.748], ["O", 0.5325, 0.661, 0.8381], ["Si", 0.6648, 0.3516, 0.9928], ["O", 0.5778, 0.1233, 0.5154], ["O", 0.1483, 0.7832, 0.3479], ["Mg", 0.8393, 0.542, 0.3137], ["O", 0.2746, 0.738, 0.5338], ["Si", 0.6003, 0.2118, 0.2057], ["O", 0.943, 0.5793, 0.7692], ["O", 0.2883, 0.3195, 0.3529], ["Si", 0.3228, 0.1608, 0.9031], ["O", 0.1314, 0.9035, 0.1605], ["O", 0.5154, 0.9384, 0.6339], ["O", 0.2175, 0.3304, 0.5781], ["Si", 0.4802, 0.0204, 0.5281], ["O", 0.8744, 0.1796, 0.0509], ["Si", 0.1141, 0.9161, 0.3015], ["O", 0.474, 0.4516, 0.3233], ["O", 0.6921, 0.5192, 0.2408], ["Mg", 0.501, 0.2594, 0.4446], ["N", 0.8094, 0.1781, 0.4748], ["O", 0.8328, 0.6262, 0.0388], ["Mg", 0.5194, 0.2748, 0.7631], ["O", 0.5991, 0.082, 0.1509], ["O", 0.1842, 0.1827, 0.1511], ["N", 0.7778, 0.9713, 0.9928], ["O", 0.8093, 0.6702, 0.4168], ["O", 0.0118, 0.0406, 0.9483], ["O", 0.1567, 0.9585, 0.7522], ["O", 0.1935, 0.0126, 0.3476], ["O", 0.9916, 0.7781, 0.0531], ["Mg", 0.6726, 0.8765, 0.6457], ["Mg", 0.5078, 0.786, 0.4366], ["O", 0.3429, 0.415, 0.156], ["Si", 0.9856, 0.3402, 0.3079], ["Mg", 0.0637, 0.2695, 0.6198], ["O", 0.7197, 0.5329, 0.5735], ["Mg", 0.6787, 0.5819, 0.0878], ["O", 0.8028, 0.806, 0.187], ["N", 0.4739, 0.2244, 0.2757], ["O", 0.0594, 0.452, 0.3341], ["Si", 0.7542, 0.2393, 0.7945], ["O", 0.2894, 0.628, 0.7473], ["O", 0.8568, 0.3756, 0.3579], ["Si", 0.8781, 0.0701, 0.9638], ["N", 0.2572, 0.0404, 0.9383], ["Si", 0.5057, 0.7531, 0.1136], ["Mg", 0.6852, 0.91, 0.1188], ["O", 0.3528, 0.8662, 0.8181], ["O", 0.4555, 0.3284, 0.5855], ["Mg", 0.8687, 0.5163, 0.9051], ["O", 0.5122, 0.627, 0.1889], ["O", 0.3531, 0.0718, 0.5442]]}, "run_times": ["r²SCAN and HSE06 on the channel's crystal in our DFT code (8 atoms): 8 s on 16 vCPUs (Intel Xeon).", "melt, quench and vibrations of the glass with PET-MAD, 6 runs (126 atoms): 2,773 to 2,915 s each on 4 vCPUs (AMD EPYC).", "r²SCAN relaxation of the glass in our DFT code, 6 runs (126 atoms): 111 to 414 s each on 16 vCPUs (AMD EPYC).", "levels of the glass in our DFT code, once with HSE06 and twice with dielectric-dependent PBE0, 6 runs (126 atoms): 285 to 457 s each on 16 vCPUs (AMD EPYC).", "melt and quench of the insulator on the channel with PET-MAD, 10 runs (296 atoms): 785 to 2,644 s each on 16 vCPUs (AMD EPYC, Intel Xeon).", "r²SCAN relaxation of the stack in our DFT code, 10 runs (392 atoms): 193 to 670 s each on 16 vCPUs (AMD EPYC, Intel Xeon)."]}